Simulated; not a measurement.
{"formula": "AgCuCdGeSe4", "space_group": "I-4", "property": "point defect", "of": {"defect": "Se vacancy"}, "method": {"name": "DD-RSH-CAM supercell at one k-point, with the atoms held where r²SCAN+rVV10 left them after a search in PBEsol, and corrected for its size", "program": "VASP 6.6.1, with our DFT code for the band gap and the permittivities, and pydefect 0.10.1 for the correction", "known_error": "Seven anion vacancies' levels were 0.2 eV from measured ones on average."}, "notes": ["Those differ slightly, which adds to the error of any difference between the runs, and can by itself fail a check.", "Only the nearest neighbours are listed, so longer bonds may be left out.", "The remaining notes are on the crystal's structure and ground state.", "r²SCAN+rVV10 puts Cu's and Ag's filled d levels too high, so such a compound's gap is typically 0.6 to 1.1 eV too narrow, and can close."], "caution": "Some of these results are doubtful; see the notes after them.", "structure": {"cell": {"a": 5.863, "c": 11.303}, "sites": [["Ag", "2a", 0, 0, 0], ["Cu", "2b", 0, 0, 0.5], ["Cd", "2c", 0, 0.5, 0.25], ["Ge", "2d", 0, 0.5, 0.75], ["Se", "8g", 0.2134, 0.2544, 0.6222]], "relaxed_in": "r²SCAN+rVV10", "starting_structure": "a calculated one from the Open Quantum Materials Database"}, "values": {"host_band_gap_eV": 1.12, "stable_charges": null, "transition_levels": [{"charges": "+2/0", "above_valence_band_eV": null, "below_conduction_band_eV": null}]}, "ground_state": {"method": "r²SCAN+rVV10", "program": "our DFT code", "energy_above_hull_meV_per_atom": 13, "magnetic_order": "none"}, "notes_on_the_results": {"notes": ["Charges from +2 to −2 were calculated, in a supercell of 48 atoms whose images lie 10.9 Å apart. There, at one mean-value k-point, away from Γ, VASP relaxed 14 defect structures with PBEsol, and then, with r²SCAN+rVV10, the best at each charge that the defect held. A relaxation stops, often at its first step in the second functional, once it is predicted to gain under 4 meV more in the first or 8 meV in the second, and that gain is counted. One that runs out of steps may have up to 50 meV left. The size correction (after Kumagai and Oba) uses a static permittivity of 11.8 to 12.9 by axis, from our DFT code's perturbation theory with r²SCAN. That functional gives this crystal a direct gap of only 0.16 eV, so the permittivity is a rough one, from a coarse k-mesh that avoids the points of high symmetry.", "VASP then ran DD-RSH-CAM on four of the defect's structures and on the perfect cell, with the atoms held. Those are the states that were stable in r²SCAN or might become so, and the hybrid hasn't tested any other charge. The valence-band top is the perfect cell's highest level, moved by r²SCAN's step from its k-point to the true top, and the gap of 1.1 eV is DD-RSH-CAM's by our DFT code. DD-RSH-CAM's share of exact exchange falls from 100% at short range to 9% at long range, which is the inverse of the crystal's electronic permittivity, and is half way between at 0.4 Å. In our tests DD-RSH-CAM gives Cu₂O its measured gap, but makes those of CuCl, CuBr and CuI 0.5 to 0.8 eV too wide.", "A carrier is widely spread in the hybrid. In so small a cell its exchange with itself and the size correction then make its level too deep, so that isn't settled.", "As the Fermi level rises through the gap, the defect's charge seems to go from +2 to 0. (+2/0) isn't settled, and came out 0.06 eV above the valence-band top and 1.05 eV below the conduction-band bottom. It takes more than one electron at once, and there the charge +1 lies at most 0.06 eV higher (which is what a free hole adds to the charge of 0), so the size of any negative U isn't known. No negative state was found to be stable in the gap (though the crossing (0/−1) lies only 0.37 eV inside the conduction band).", "Counting from the valence-band top, the study from r²SCAN+rVV10's energies, in HSE06's gap of 0.8 eV, has no level in the gap.", "At a charge of +2, its nearest Cu (at first 2.39 Å away) moves about 0.55 Å outwards, its nearest Ge (at first 2.39 Å away) moves about 0.2 Å inwards, its nearest Ag (at first 2.61 Å away) moves about 0.5 Å outwards, and its nearest Cd (at first 2.67 Å away) moves about 0.7 Å outwards. At a charge of 0, one Ag atom nearby moves 1.1 Å towards the site, and then has 1 Ge at 2.68 Å, 3 Se at 2.81 to 2.99 Å and 1 Cd at 2.93 Å.", "At a charge of +2, DD-RSH-CAM leaves a force of 1.2 eV/Å, net of any in the perfect cell, on an atom, so that state might gain up to some tenths of an eV by relaxing. At a charge of +2 a carrier has a wide orbital, which in so small a cell gains up to 0.16 eV too much by exchange with itself, so it may be bound that much less.", "That near the valence-band top, and at so high a charge, (+2/0) may not lie in the gap at all, given the error of the correction for the cell's size."]}, "run_times": {"this_property": ["Our DFT code, r²SCAN DFPT permittivity and Born charges with their ground state (8 atoms, 200 k-points, 8×8×8 k-mesh for the density and further k-points of its own for the field's response): 3.0 min on 16 vCPUs (AMD EPYC).", "Our DFT code, RPA@r²SCAN dielectric matrix at one q-point with its ground state (8 atoms, 4 k-points, 810 empty bands, 150 eV screening cutoff): 19 s on 16 vCPUs (AMD EPYC).", "Our DFT code, DD-RSH-CAM single point (8 atoms, 75 k-points): 71 s on 16 vCPUs (AMD EPYC).", "Our DFT code, DD-RSH-CAM's screened stand-in single point with band energies (8 atoms, 75 k-points, bands at 1 k-point): 78 s on 16 vCPUs (AMD EPYC).", "Our DFT code, r²SCAN single point, 2 runs (8 atoms): 11 s (4×4×4 k-mesh) and 22 s (200 k-points) on 4 vCPUs (AMD EPYC).", "Our DFT code, r²SCAN single point with band energies, 3 runs (8 atoms): from 16 s (128 k-points, bands at 3 k-points) to 35 s (128 k-points, bands at 97 k-points) on 4 vCPUs (AMD EPYC), summing to 67 s.", "Our DFT code, HSE06 single point with band energies, 2 runs (8 atoms, 75 k-points): 71 s (bands at 3 k-points) and 2.5 min (bands at 1 k-point) on 16 vCPUs.", "Our DFT code, HSE06 single point (8 atoms, 75 k-points): 42 s on 16 vCPUs (AMD EPYC).", "Our DFT code, r²SCAN DFPT permittivity and Born charges with their ground state (8 atoms, 4×4×4 k-mesh): 3.6 min on 16 vCPUs (AMD EPYC).", "Our DFT code, r²SCAN DFPT Γ-point phonons with their ground state (8 atoms, 4×4×4 k-mesh): 11 min on 16 vCPUs (AMD EPYC).", "pydefect, finite-size charge corrections, 17 runs: 2 to 3 s each on 4 vCPUs, summing to 38 s.", "Its runs, timed or not, include those on the perfect crystal, and the semilocal search for the defect's structures."]}}